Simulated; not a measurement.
{"formula": "Sr2IrCuN", "space_group": "P4/mmm", "property": "optical response and colour of a metal", "method": {"name": "r²SCAN", "program": "dft", "known_error": "In our tests on 21 metals, its reflectance near 633 nm missed the measured one by 4 percentage points in the median, but by 19 to 28 in copper, TiN and AuAl₂, and in an earlier test by 38 in VN."}, "notes": ["The spectrum is that of independent particles, without local fields or spin–orbit coupling. The free electrons' damping isn't calculated, but taken as 0.1 eV. The transitions between bands are smeared by 0.1 eV, and their lifetimes, which would smooth peaks and dips, are left out.", "A reflectance is a flat surface's at normal incidence, and the colour is that of its mirror reflection in daylight. They and ε are means over polarisations. The film is free-standing and has that mean ε, and the sunlight is AM1.5G. The sphere is far smaller than the wavelength, and a value for a range is a mean over photon energy.", "r²SCAN puts the filled d bands of Cu too high, so any transitions from them begin too low, in a true metal by some tenths of an eV.", "The lowest plasmon is taken as the first energy at which ε₁ rises through zero with an ε₂ under 2, or under 5 if that zero is sharp. The strongest peak of energy loss can lie far higher. Over 8 eV ε₁ often grazes zero, so the plasmon can be many eV wide, and another zero could have counted. Its energy hasn't been tested against measurement."], "structure": {"cell": {"a": 5.373, "c": 3.759}, "sites": [["Sr", "2e", 0, 0.5, 0.5], ["Ir", "1a", 0, 0, 0], ["Cu", "1c", 0.5, 0.5, 0], ["N", "1b", 0, 0, 0.5]], "relaxed_in": "r²SCAN", "starting_structure": "a calculated one from the Alexandria database"}, "values": {"unscreened_plasma_energy_of_free_electrons_eV": 4.68, "least_unscreened_plasma_energy_over_polarisations_eV": 3.2, "polarisation_of_plasmon_and_onset": "along c", "lowest_plasmon_eV": 11.55, "interband_onset_eV": null, "reflectance_percent": {"450 nm": 48, "550 nm": 50, "633 nm": 54, "650 nm": 54}, "permittivity_at_633_nm": {"ε1": -5.4, "ε2": 14}, "interband_ε2": {"0.5 eV": 5.8, "0.75 eV": 2.6, "1 eV": 6.1, "1.25 eV": 16, "1.5 eV": 18, "2 eV": 12, "3 eV": 8.1, "5 eV": 2.8}, "plasmonic_quality_−ε1/ε2_at_633_nm": 0.39, "colour_CIELAB": {"L*": 76, "a*": 2, "b*": 2, "C*": 3}, "sunlight_absorbed_by_an_opaque_piece_percent": 47, "daylight_through_a_10_nm_film_percent": 39, "width_of_hyperbolic_range_eV": 0.08, "absorption_of_a_small_sphere_in_water_um2_per_um3": {"400 to 700 nm": 22, "700 to 1350 nm": 6.1}, "mean_interband_ε2_from_800_to_2500_nm": 9.4}, "ground_state": {"method": "r²SCAN", "program": "dft", "energy_above_hull_meV_per_atom": 47, "magnetic_order": "none"}, "notes_on_the_results": {"notes": ["The free electrons' plasma energy is 4.68 eV (3.2 across c and 6.7 along c). The plasmon is given for light polarised along c, where the crystal conducts best. That polarisation's ε₁ first rises through zero at 5.11 eV, but with an ε₂ of 2.7 that is too damped to count as a plasmon. With such a loss a zero counts only if its width is under a fifth of its energy, and this one's width is 3.27 eV. The lowest zero that is sharp, or has little loss, is the plasmon at 11.55 eV.", "Up to 8 eV, the mean ε₂ of the transitions between bands has local peaks of 18 at 1.6 eV and 4.0 at 5.8 eV. For light polarised along c, the ε₂ of the transitions between bands is already over 1 at 0.3 eV, the lowest energy that is looked at, so no onset is given. But it falls under 1 higher up. Counting only energies below 5 eV, it stays there longest from 0.59 eV, and that stretch ends at 0.85 eV. A clear window, in which it stays under 1 just above the plasmon, is looked for only where the plasmon lies under 5 eV.", "At 633 nm, by axis, ε is 0.15 + 12i across c and −16 + 18i along c. Depending on the polarisation, it reflects 44% across c and 73% along c, a contrast of 28 points by the unrounded values.", "Between 0.5 and 5 eV, a small sphere of it in water absorbs with its most prominent peak at 4.27 eV, where its cross-section for each volume is 85 μm² per μm³ and ε is −1.4 + 2.9i for the polarisation that absorbs most. The sphere's plasmon needs ε₁ near −3.5 and a small ε₂.", "From 0.96 eV to 1.04 eV the crystal is hyperbolic: ε₁ is negative for one polarisation and positive for another, and in both larger in size than ε₂. The loss matters least at 1.02 eV, where ε is 8.6 + 6.8i across c and −17 + 13i along c. Its lower end is set by the positive ε₁, and just beyond it ε is 5.6 + 5.7i across c. Its upper end is set by the negative ε₁, and just beyond it ε is −15 + 15i along c."]}, "run_times": {"this_property": ["r²SCAN single point with independent-particle optics (5 atoms, 512 k-points, 80 bands, k·p interpolation between the k-points): 47 s on 4 vCPUs (AMD EPYC)."]}}